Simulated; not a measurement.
{"formula": "Y4SnCSb", "space_group": "Cmcm", "property": "relaxed structure and formation energy", "method": {"name": "r²SCAN", "program": "dft", "known_error": "On alloys and other crystals with few anions or none in our tests, it missed measured formation enthalpies by 0.05 eV per atom and volumes by 1.5% on average. Its competing phases and elements may have used any of our builds. Put on one zero, their energies agreed within 0.13 meV per atom in nine of ten, but about one magnetic run in fifty ended in another state."}, "notes": ["A learned potential took the relaxation's first steps, and DFT finished it. No distortion of lower symmetry was looked for, except any that an order of spins or orbitals brings, so the crystal may be unstable against one.", "The values with spin–orbit coupling rest on a further run, with no atom moved. All the others leave it out.", "The hull is built from a list of measured and predicted phases of these elements, in the same method. Most of those were relaxed by a learned potential and then loosely by DFT, which in a few left the potential's cell as it was.", "In our tests the cohesive energies of 22 transition metals missed by 0.4 eV per atom on average, and a compound carries its elements' errors in proportion.", "The states at the Fermi level are averaged over about 0.1 eV.", "A label such as Y1 counts that element's sites, in the structure's order.", "Our list of phases has no other structure of this formula, so none was compared.", "r²SCAN puts grey tin, the reference for Sn, about 0.1 eV per atom too far below white tin, the metal (against the real difference in Mehl et al., arXiv:2010.07168). So a metal's formation energy can be about 0.1 eV too high for each Sn atom, as our fit to measured intermetallics also finds, with a wide scatter. That changes its energy above the hull only where elemental Sn is a competing phase."], "values": {"formation_energy_eV_per_atom": -0.909, "energy_above_hull_meV_per_atom": 48, "cohesive_energy_eV_per_atom": 5.18, "band_gap_eV": 0.0, "states_at_fermi_level_per_eV_per_atom": 0.58, "unenhanced_sommerfeld_coefficient_mJ_per_K2_per_mol_of_atoms": 1.37, "density_g_per_cm3": 5.57, "volume_Å3_per_atom": 25.92, "magnetic_order": "none", "formation_energy_with_spin_orbit_eV_per_atom": -0.91, "band_gap_with_spin_orbit_eV": 0.0, "states_at_fermi_level_with_spin_orbit_per_eV_per_atom": 0.58, "dimensions_of_bonding": 3, "is_polar": false, "nearest_neighbours_Å": {"Y–C": 2.4, "Y–Sn": 3.14, "Y–Sb": 3.16}, "neighbours": {"Y1": "1 C at 2.52 Å, 3 Sn (1 at 3.14 and 2 at 3.40 Å), 2 Sb at 3.40 Å and 4 Y at 3.48 Å", "Y2": "1 C at 2.49 Å, 3 Sb (1 at 3.16 and 2 at 3.40 Å), 2 Sn at 3.40 Å and 4 Y at 3.46 Å", "Y3": "2 C at 2.40 Å (180° apart), 2 Sn at 3.28 Å, 2 Sb at 3.28 Å and 8 Y (4 at 3.39, 2 at 3.46 and 2 at 3.48 Å)", "Sn": "9 Y (1 at 3.14, 4 at 3.28 and 4 at 3.40 Å)", "C": "6 Y (4 at 2.40, 1 at 2.49 and 1 at 2.52 Å) [CY₆ octahedron]", "Sb": "9 Y (1 at 3.16, 4 at 3.28 and 4 at 3.40 Å)"}, "lowest_mixture_of_other_formulas": [{"formula": "Y3SnC", "space_group": "Pm-3m", "share_of_atoms": 0.714, "formation_energy_eV_per_atom": -0.78, "structure_is_from": "the Materials Project"}, {"formula": "YSb", "space_group": "Fm-3m", "share_of_atoms": 0.286, "formation_energy_eV_per_atom": -1.399, "structure_is_from": "the Materials Project"}], "energy_above_that_mixture_meV_per_atom": 48}, "structure": {"cell": {"a": 6.78, "b": 15.779, "c": 6.784}, "sites": [["Y", "4c", 0, 0.0902, 0.25], ["Y", "4c", 0, 0.4082, 0.25], ["Y", "8d", 0.25, 0.25, 0], ["Sn", "4c", 0, 0.8914, 0.25], ["C", "4c", 0, 0.2502, 0.25], ["Sb", "4c", 0, 0.6084, 0.25]], "relaxed_in": "r²SCAN", "before_relaxation": {"source": "a calculated one from the Alexandria database", "space_group": "Cmcm", "cell": {"a": 6.802, "b": 15.818, "c": 6.799}, "sites": [["Y", "4c", 0, 0.091, 0.25], ["Y", "4c", 0, 0.4079, 0.25], ["Y", "8d", 0.25, 0.25, 0], ["Sn", "4c", 0, 0.8918, 0.25], ["C", "4c", 0, 0.25, 0.25], ["Sb", "4c", 0, 0.6082, 0.25]]}}, "notes_on_the_results": {"notes": ["The formation energy is relative to hcp Y (ferromagnetic in r²SCAN, unlike the real metal; the moments lower that metal by about 40 meV per Y atom), grey Sn, graphite and rhombohedral Sb.", "No lower state came from starting with parallel or opposed spins."]}, "run_times": {"relaxation_and_ground_state": ["The learned potential PET-MAD, first guess at the structure, which DFT may not use (14 atoms): 10 s on 4 vCPUs (Intel Xeon).", "r²SCAN single point, 2 runs (14 atoms): 14 s (120 k-points, light settings) and 30 s (36 k-points, spin-polarised) on 4 vCPUs (AMD EPYC).", "r²SCAN single point, 9 runs: from 9 s (14 atoms, 120 k-points, spin-polarised, light settings) to 22 s (28 atoms, 60 k-points, spin-polarised, light settings) on 16 vCPUs (AMD EPYC), summing to 2.0 min.", "r²SCAN relaxation (14 atoms, 120 k-points, 5 steps): 12 s on 16 vCPUs (AMD EPYC).", "r²SCAN single point with band energies (14 atoms, 144 k-points, bands at 133 k-points): 14 s on 16 vCPUs (AMD EPYC).", "r²SCAN single point with density of states (14 atoms, 75 k-points, 600-point k-mesh for the density of states): 14 s on 16 vCPUs (AMD EPYC).", "r²SCAN+SOC single point with density of states (14 atoms, 75 k-points, 600-point k-mesh for the density of states): 39 s on 16 vCPUs (AMD EPYC).", "Together these used 57 vCPU-minutes."]}}